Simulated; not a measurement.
{"formula": "FeCo14Zn", "space_group": "Amm2", "property": "Bader charges", "method": {"name": "r²SCAN, with Bader's analysis of the density", "program": "our DFT code", "known_error": "In our tests on over 100 crystals, our DFT code's and VASP's mean charges of an element differed by 0.01 e in the median, and by about 0.3 e at most, in perchlorates, where our DFT code's match a calculation with all the electrons."}, "notes": ["Sites are numbered by element in the order of the structure's list, and are given only where an element's atoms differ by 0.05 e or more.", "A Bader charge is not an oxidation state: in a salt it's usually smaller, and in an alloy it also counts how the atoms share the space.", "Our own script averages the atoms' charges, and gives any maximum of the density on a bond between two like atoms of a non-metal or metalloid to those atoms.", "Electrons between the atoms, as in an electride, count as an atom's unless the density has a maximum there.", "The remaining notes are on the crystal's structure and ground state.", "r²SCAN puts the magnetic metals Cr, Fe and Co too low in energy beside many of their compounds, so one that has been made can seem unstable, most of all where that element is among its competing phases.", "r²SCAN can give a metal moments that are too large, or that the real one lacks, and can choose the wrong order."], "structure": {"cell": {"a": 8.133, "b": 4.99, "c": 8.632}, "sites": [["Fe", "2a", 0, 0, 0], ["Co", "2b", 0.5, 0, 0.1701], ["Co", "2b", 0.5, 0, 0.6713], ["Co", "4c", 0.256, 0, 0.8364], ["Co", "4c", 0.2492, 0, 0.3351], ["Co", "4d", 0, 0.2456, 0.2512], ["Co", "4e", 0.5, 0.247, 0.9193], ["Co", "8f", 0.2558, 0.2523, 0.0879], ["Zn", "2a", 0, 0, 0.5049]], "relaxed_in": "r²SCAN", "starting_structure": "a calculated one from the Alexandria database"}, "values": {"mean_charges_e": {"Fe": 0.28, "Co": -0.02, "Zn": 0.02}, "charges_of_unlike_sites_e": {"Co1": 0.01, "Co2": 0.01, "Co3": -0.04, "Co4": -0.01, "Co5": -0.06, "Co6": 0.02, "Co7": -0.04}, "mean_basin_volumes_Å3": {"Fe": 10.8, "Co": 11.0, "Zn": 11.1}}, "ground_state": {"method": "r²SCAN", "program": "our DFT code", "energy_above_hull_meV_per_atom": 65, "magnetic_order": "ferromagnetic"}, "run_times": {"this_property": ["Our DFT code, r²SCAN single point with Bader charges (16 atoms, 1,200 k-points, spin-polarised): 9.1 min on 16 vCPUs (Intel Xeon)."]}}